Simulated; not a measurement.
{"formula": "K2TiO3", "space_group": "Cmcm", "property": "phonon spectrum", "method": {"name": "harmonic phonons by finite displacements in r²SCAN", "program": "The DFT code for the forces and phonopy 4.13 for the interpolation, with our own scripts for the force constants and sums", "known_error": "In our tests of r²SCAN on insulators without moments, the highest optical frequency at Γ, without any longitudinal shift, was typically 1.3% from the measured one (91 crystals) and the entropy at 298 K 1.2% (62), with nine in ten within about 6 and 4%, but one soft polar mode was 30% too low."}, "notes": ["The force constants are from frozen waves at 6 distinct wavevectors, on a superlattice that is at least 10 Å across.", "The LO–TO splitting is from Born charges and ε∞ found by perturbation theory with r²SCAN.", "The optical frequencies at Γ are without the shift of the longitudinal modes.", "The sums over the modes are given whether or not the crystal survives to each temperature, and leave out anharmonicity and thermal expansion.", "An instability between the calculated wavevectors could be missed, as could a weak one to a uniform strain.", "The Debye temperature is that of a Debye spectrum with the same mean frequency, and can lie far from the usual one, which rests on the sound waves.", "The dispersion's lines are in the reciprocal axes of the conventional cell, and run from Γ up to the wave that doubles the primitive cell. A point with * is interpolated, which is least sure for the lowest branches, and can make a real mode imaginary. At ζ = 0 the longitudinal modes have their shift for that direction.", "Wavevectors q are in the reciprocal axes of the conventional cell.", "The remaining notes are on the crystal's structure and ground state.", "In a wide-gap oxide of Ti, V, Nb, Ta, Mo or W, the gap in r²SCAN is typically 0 to 15% below the measured edge of absorption, by our tests."], "structure": {"cell": {"a": 10.029, "b": 6.955, "c": 5.446}, "sites": [["K", "8g", 0.1624, 0.1482, 0.25], ["Ti", "4c", 0, 0.5852, 0.25], ["O", "4c", 0, 0.8379, 0.25], ["O", "8e", 0.3737, 0, 0]], "relaxed_in": "r²SCAN", "starting_structure": "a calculated one from the Materials Project"}, "values": {"has_imaginary_modes": false, "highest_frequency_cm-1": 858, "optical_frequencies_at_gamma_cm-1": [54, 96, 102, 113, 133, 139, 140, 142, 143, 144, 147, 150, 178, 180, 186, 214, 218, 267, 288, 328, 344, 361, 409, 418, 422, 443, 526, 583, 587, 626, 682, 764, 818], "highest_longitudinal_frequency_at_gamma_cm-1": 858, "frequencies_at_zone_boundary_cm-1": {"q = (1, 0, 0)": [32, 55, 62, 82, 93, 106, 112, 118, 138, 141, 143, 146, 146, 158, 160, 165, 172, 202, 215, 218, 253, 293, 329, 331, 362, 414, 422, 422, 440, 530, 583, 646, 648, 682, 764, 830], "q = (0, 0, 1/2)": [41, 41, 88, 88, 105, 105, 126, 126, 134, 134, 144, 144, 168, 168, 182, 182, 219, 219, 223, 223, 292, 292, 298, 298, 411, 411, 461, 461, 514, 514, 609, 609, 668, 668, 791, 791], "q = (1/2, 1/2, 1/2)": [55, 55, 77, 77, 99, 99, 122, 122, 132, 132, 152, 152, 162, 162, 168, 168, 222, 222, 236, 236, 297, 297, 301, 301, 402, 402, 461, 461, 528, 528, 598, 598, 638, 638, 805, 805], "q = (1/2, 1/2, 0)": [64, 75, 77, 80, 96, 108, 111, 121, 127, 132, 144, 151, 156, 160, 161, 169, 171, 173, 191, 229, 254, 289, 336, 359, 362, 404, 420, 422, 441, 528, 585, 608, 629, 694, 822, 825], "q = (1, 0, 1/2)": [85, 85, 96, 96, 107, 107, 107, 107, 134, 134, 142, 142, 156, 156, 170, 170, 223, 223, 229, 229, 284, 284, 301, 301, 421, 421, 461, 461, 545, 545, 586, 586, 634, 634, 796, 796]}, "dispersion_cm-1": {"(ζ, 0, 0)": {"ζ = 0": [0, 0, 0, 54, 96, 102, 113, 133, 139, 140, 142, 143, 147, 149, 150, 178, 186, 214, 218, 240, 267, 288, 328, 344, 361, 409, 418, 422, 443, 526, 587, 626, 673, 682, 764, 818], "ζ = 1/2*": [28, 50, 50, 83, 94, 99, 113, 129, 133, 140, 143, 147, 148, 150, 150, 162, 173, 215, 222, 228, 260, 291, 328, 337, 361, 412, 420, 422, 442, 528, 585, 631, 665, 682, 764, 825], "ζ = 1": [32, 55, 62, 82, 93, 106, 112, 118, 138, 141, 143, 146, 146, 158, 160, 165, 172, 202, 215, 218, 253, 293, 329, 331, 362, 414, 422, 422, 440, 530, 583, 646, 648, 682, 764, 830]}, "(0, ζ, 0)": {"ζ = 0": [0, 0, 0, 54, 96, 102, 113, 133, 139, 140, 143, 144, 147, 150, 150, 178, 180, 214, 218, 231, 267, 288, 328, 344, 361, 410, 418, 422, 443, 526, 583, 587, 626, 695, 818, 858], "ζ = 1/2*": [53, 66, 78, 92, 96, 97, 110, 113, 129, 133, 137, 152, 157, 159, 169, 171, 173, 174, 203, 222, 252, 293, 336, 351, 361, 406, 420, 422, 441, 527, 585, 610, 629, 693, 806, 844], "ζ = 1": [32, 55, 62, 82, 93, 106, 112, 118, 138, 141, 143, 146, 146, 158, 160, 165, 172, 202, 215, 218, 253, 293, 329, 331, 362, 414, 422, 422, 440, 530, 583, 646, 648, 682, 764, 830]}, "(0, 0, ζ)": {"ζ = 0": [0, 0, 0, 77, 96, 102, 113, 133, 139, 141, 142, 143, 144, 147, 150, 178, 180, 186, 214, 218, 267, 288, 328, 344, 409, 418, 422, 443, 526, 583, 587, 626, 656, 682, 764, 818], "ζ = 1/4*": [25, 52, 70, 83, 97, 102, 117, 132, 136, 139, 142, 146, 156, 173, 177, 186, 191, 192, 214, 224, 253, 270, 323, 367, 378, 433, 437, 445, 512, 562, 594, 621, 660, 677, 772, 810], "ζ = 1/2": [41, 41, 88, 88, 105, 105, 126, 126, 134, 134, 144, 144, 168, 168, 182, 182, 219, 219, 223, 223, 292, 292, 298, 298, 411, 411, 461, 461, 514, 514, 609, 609, 668, 668, 791, 791]}}, "density_of_states": {"bin_width_cm-1": 50, "percent_of_modes": [1, 12, 19, 16, 8, 6, 4, 3, 8, 2, 4, 4, 5, 3, 0, 2, 4, 0]}, "mean_frequency_cm-1": 300, "mean_frequency_by_element_cm-1": {"K": 134, "Ti": 359, "O": 392}, "debye_temperature_of_the_mean_frequency_K": 576, "widest_gap_cm-1": 69, "branch_groups": [{"branches": 34, "range_cm-1": [0, 695], "kinetic_energy_percent": {"O": 49, "K": 35, "Ti": 16}}, {"branches": 2, "range_cm-1": [764, 858], "kinetic_energy_percent": {"O": 74, "Ti": 26}}], "zero_point_energy_meV_per_atom": 55.8, "vibrational_free_energy_meV_per_atom": {"50 K": 55, "100 K": 53, "200 K": 39, "298 K": 17, "600 K": -88, "1000 K": -283}, "vibrational_entropy_J_per_K_mol_atoms": {"50 K": 2.4, "100 K": 7.9, "200 K": 17.6, "298 K": 25.1, "600 K": 40.6, "1000 K": 52.9}, "isochoric_heat_capacity_J_per_K_mol_atoms": {"50 K": 5.0, "100 K": 11.0, "200 K": 17.2, "298 K": 20.3, "600 K": 23.5, "1000 K": 24.4}, "isochoric_specific_heat_at_298_K_J_per_g_K": 0.699, "mean_on_site_force_constant_N_per_m": {"K": 47, "Ti": 496, "O": 189}, "rms_displacement_along_one_axis_at_298_K_Å": {"K": 0.131, "Ti": 0.084, "O": 0.125}, "rms_displacement_along_one_axis_at_0_K_Å": {"K": 0.061, "Ti": 0.041, "O": 0.066}, "rms_displacement_by_axis_at_298_K_Å": {"K": {"a": 0.123, "b": 0.118, "c": 0.15}, "Ti": {"a": 0.094, "b": 0.082, "c": 0.074}, "O": {"a": 0.128, "b": 0.123, "c": 0.124}}}, "ground_state": {"method": "r²SCAN", "program": "dft", "energy_above_hull_meV_per_atom": 0, "magnetic_order": "none"}, "notes_on_the_results": {"notes": ["The zone's boundary is listed only where a wave doubles the cell. The softest mode there has 68% of its kinetic energy on O, 21% on Ti and 11% on K, and moves the atoms mostly along c. O moves furthest."]}, "run_times": {"this_property": ["r²SCAN single point, 49 runs: from 9 s (12 atoms, 64 k-points) to 31 s (24 atoms, 32 k-points) on 4 vCPUs (AMD EPYC), summing to 19 min.", "r²SCAN DFPT permittivity and Born charges with their ground state (12 atoms, 75 k-points, further k-points of its own for the field's response): 9 s on 16 vCPUs (AMD EPYC).", "phonopy, phonon spectrum and thermal properties from given force constants (12 atoms): 3 s on 4 vCPUs (AMD EPYC).", "phonopy, phonon density of states from given force constants (12 atoms): 2 s on 4 vCPUs (AMD EPYC).", "phonopy, phonon dispersion from given force constants (12 atoms): 2 s on 4 vCPUs (AMD EPYC).", "Together these used 80 vCPU-minutes."]}}